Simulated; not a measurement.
{"formula": "Zr3Ag", "space_group": "Pm-3n", "property": "orbital make-up of the electronic states", "method": {"name": "r²SCAN, with Löwdin's projections of the states", "program": "our DFT code", "known_error": "In our tests on 61 crystals, our DFT code and VASP agreed within 0.05 eV on a centre and 1 point on a share nine times in ten, but another choice of orbitals often changes a share by 10 to 60% of itself, and typically moves a centre by 0.1 eV, or by 0.3 for an early metal's d and 0.7 for a metal's p."}, "notes": ["Our DFT code projects the states on free atoms' orbitals, made orthogonal by Löwdin's method, and our own script averages over energy, so counts and shares are approximate.", "A shell's centre is the mean energy of the middle 80% of its filled states, over all its element's atoms, and its marks are the means around their 10% and 90% points. Its count includes its share of the bonds, so a formally empty shell has one too.", "Energies are from the Fermi level, and states are counted down to −12 eV, or −17 for Zr 4d. A shell may have gaps between its marks, so its centre is a mean and needn't be a level. Weight in a distant band can pull a mark far out, and the centre too.", "Densities of states are of both spins, and are converged to about 5%, except beside narrow peaks and in dips. Those at the Fermi level are averaged over about 0.1 eV, so beside a steep edge they take in its tail.", "The rest of the states lies in shells that aren't named, such as most elements' outer s, or in no orbital, as between the atoms. Most metals' empty p shells aren't projected on, so their neighbours' counts and shares take in part of that weight."], "values": {"filled_shells": {"Zr 4d": {"electrons_per_atom": 3.1, "centre_eV": -1.16, "lower_mark_eV": -3.6, "upper_mark_eV": -0.2}, "Ag 4d": {"electrons_per_atom": 9.6, "centre_eV": -5.12, "lower_mark_eV": -5.3, "upper_mark_eV": -4.7}}, "states_at_the_fermi_level_per_eV_per_atom": 1.26, "mean_states_per_eV_per_atom_in_ranges_from_the_fermi_level": {"−1.5 to 0 eV": 1.31, "−0.3 to 0 eV": 1.36, "0 to 0.3 eV": 0.95, "0 to 1.5 eV": 1.05}, "shares_at_the_fermi_level_percent": {"Zr 4d": 86, "Ag 4d": 2, "the rest": 12}, "states_at_the_fermi_level_per_eV_per_atom_of_its_element": {"Zr 4d": 1.45, "Ag 4d": 0.11}}, "structure": {"cell": {"a": 5.547}, "sites": [["Zr", "6c", 0.25, 0, 0.5], ["Ag", "2a", 0, 0, 0]], "relaxed_in": "r²SCAN", "starting_structure": "a calculated one from the Alexandria database"}, "ground_state": {"method": "r²SCAN", "program": "our DFT code", "energy_above_hull_meV_per_atom": 65, "magnetic_order": "none"}, "notes_on_the_results": {"notes": ["Within 1.5 eV of the Fermi level the density of states, per eV and atom and averaged over about 0.1 eV, is highest (1.99) at +0.95 eV. It stays above half of that from +0.73 to +1.48 eV. Within 1.5 eV of the Fermi level it is lowest (0.33) at +0.50 eV."]}, "run_times": {"this_property": ["Our DFT code, r²SCAN single point with density of states (8 atoms, 7×7×7 k-mesh, 12×12×12 k-mesh for the density of states): 46 s on 4 vCPUs (Intel Xeon)."]}}